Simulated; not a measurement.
{"formula": "Zr2RhAs", "space_group": "P2_1/m", "property": "electric field gradients and quadrupole couplings", "method": {"name": "r²SCAN", "program": "dft", "known_error": "In our tests on 74 crystals, 83 quadrupole couplings of various elements lay typically 10% from the measured ones, and within 25% four times in five, though small ones can be far off."}, "notes": ["The gradients are for atoms at rest. Vzz is the tensor's principal value of largest size. A coupling is the size of eQVzz/h, for the isotope's tabulated quadrupole moment Q (Stone, IAEA, INDC(NDS)-0833, 2021). A site's number counts its element's sites in the structure's order."], "caution": "Some of these results are doubtful; see the notes after them.", "structure": {"cell": {"a": 5.432, "b": 3.87, "c": 7.664, "beta": 110.6}, "sites": [["Zr", "2e", 0.2, 0.25, 0.4185], ["Zr", "2e", 0.7303, 0.25, 0.9368], ["Rh", "2e", 0.1313, 0.25, 0.7987], ["As", "2e", 0.6224, 0.25, 0.2986]], "relaxed_in": "r²SCAN", "starting_structure": "a calculated one from the Alexandria database"}, "values": {"sites": {"Zr1": {"Vzz_1e21_V_per_m2": 1.91, "asymmetry": 0.57, "isotope": "91Zr", "quadrupole_coupling_size_MHz": 8.14, "highest_NQR_line_MHz": 2.31}, "Zr2": {"Vzz_1e21_V_per_m2": -3.82, "asymmetry": 0.1, "isotope": "91Zr", "quadrupole_coupling_size_MHz": 16.2, "highest_NQR_line_MHz": 4.86}, "Rh": {"Vzz_1e21_V_per_m2": 4.49, "asymmetry": 0.37}, "As": {"Vzz_1e21_V_per_m2": -2.06, "asymmetry": 0.93, "Vzz_axis": "at 79° to its shortest bond (to Rh)", "isotope": "75As", "quadrupole_coupling_size_MHz": 15.5, "highest_NQR_line_MHz": 8.8}}}, "ground_state": {"method": "r²SCAN", "program": "dft", "energy_above_hull_meV_per_atom": 65, "magnetic_order": "none"}, "notes_on_the_results": {"notes": ["By Löwdin's projections, As's p orbital along the axis of Vzz holds 1.32 electrons, and the two across it 1.30 each on average. These counts move charge from anions to cations, so they compare only between sites with like neighbours, and to about 0.03 electron. In our tests an imbalance of under 0.2 electron followed the gradient poorly.", "At Zr1, Zr2 and Rh, a coarser mesh of k-points may change the gradient by up to a quarter, or by 0.04 × 10²¹ V/m² where it is small.", "Where the asymmetry is near 1, Vzz's sign and axis say little."]}, "run_times": {"this_property": ["r²SCAN single point with electric field gradients, 2 runs (8 atoms): 19 s (1,260 k-points) and 28 s (2,640 k-points) on 16 vCPUs (AMD EPYC).", "r²SCAN single point (8 atoms, 630 k-points): 13 s on 16 vCPUs (AMD EPYC).", "Together these used 16 vCPU-minutes."]}}